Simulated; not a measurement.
{"formula": "K3Sm(PO4)2", "space_group": "P2_1/m", "property": "elastic stiffness", "method": {"name": "r²SCAN, from the stresses under strains of about 1% with the atoms relaxed, at 0 K", "program": "our DFT code", "known_error": "In our tests of r²SCAN on semiconductors and insulators without moments, the bulk modulus was typically 6% from the measured one (167 crystals), and the shear modulus 4%, mostly too high (57)."}, "notes": ["The constants are the independent ones, in Voigt's notation, with x along a and y in the plane of a and b.", "The first three moduli are a polycrystal's, as Hill's means of Reuss's and Voigt's bounds, and they give the sound speeds and the Debye temperature. The hydrostatic bulk modulus is a single crystal's, in the limit of zero pressure. The minimum conductivity is Cahill's estimate of what vibrations alone would carry in the same solid fully disordered, at high temperature, and isn't the crystal's.", "An elastically stable crystal can still have unstable vibrations.", "With 4f held in the core, any softening from those electrons' order or their response to a strain is left out. In our tests on 19 such crystals of trivalent lanthanides, eight of them elements, the bulk modulus was typically 4% from the measured one.", "The remaining notes are on the crystal's structure and ground state.", "Sm is calculated as trivalent, with its 4f electrons held in the core, so their moment and levels are left out. Its PAW file is pslibrary's, regenerated with an added f projector that was set by agreement with VASP.", "Sm's empty 4f level may really lie below the conduction band, and narrow the gap.", "The gap in r²SCAN is usually too narrow, unless a real 4f level lies inside it."], "values": {"bulk_modulus_GPa": 59.3, "shear_modulus_GPa": 30.1, "young_modulus_GPa": 77.2, "poisson_ratio": 0.28, "elastically_stable": true, "elastic_constants_GPa": {"C11": 93.1, "C12": 26.4, "C13": 33.9, "C22": 111, "C23": 38.3, "C33": 147, "C44": 18.2, "C55": 32.3, "C66": 24.4, "C15": 2.7, "C25": 4.5, "C35": 3.7, "C46": -0.8}, "density_g_per_cm3": 3.84, "hydrostatic_bulk_modulus_GPa": 57.7, "bulk_modulus_bounds_GPa": [57.7, 60.9], "shear_modulus_bounds_GPa": [28.3, 31.8], "universal_anisotropy_index": 0.67, "bulk_over_shear_modulus": 1.97, "young_moduli_along_x_y_z_GPa": [82.2, 96.8, 127], "linear_compressibilities_along_x_y_z_per_TPa": [7.82, 6.05, 3.46], "longitudinal_sound_speed_km_per_s": 5.09, "transverse_sound_speed_km_per_s": 2.8, "mean_sound_speed_km_per_s": 3.12, "debye_temperature_K": 384, "minimum_lattice_thermal_conductivity_W_per_m_K": 1.0}, "structure": {"cell": {"a": 7.409, "b": 5.638, "c": 9.476, "beta": 90.78}, "sites": [["K", "2e", 0.0069, 0.25, 0.1901], ["K", "2e", 0.2993, 0.25, 0.9176], ["K", "2e", 0.8639, 0.25, 0.5923], ["Sm", "2e", 0.5065, 0.25, 0.2914], ["P", "2e", 0.308, 0.25, 0.5738], ["P", "2e", 0.7333, 0.25, 0.9128], ["O", "2e", 0.2175, 0.25, 0.4254], ["O", "2e", 0.5132, 0.25, 0.5496], ["O", "2e", 0.6762, 0.25, 0.0692], ["O", "2e", 0.9381, 0.25, 0.8991], ["O", "4f", 0.2524, 0.0264, 0.6568], ["O", "4f", 0.3461, 0.5269, 0.1611]], "relaxed_in": "r²SCAN", "starting_structure": "a calculated one from the Materials Project"}, "ground_state": {"method": "r²SCAN", "program": "our DFT code", "energy_above_hull_meV_per_atom": 0, "magnetic_order_without_4f_moments": "none"}, "run_times": {"this_property": ["Our DFT code, r²SCAN relaxation in a fixed cell for the elastic constants, 9 runs (28 atoms, 48 k-points): from 17 s (5 steps) to 37 s (6 steps) on 16 vCPUs (AMD EPYC), summing to 4.2 min."]}}